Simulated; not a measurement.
{"formula": "Ca2ScAg2", "space_group": "P4/mbm", "property": "plasma frequency and Fermi velocity", "method": {"name": "r²SCAN", "program": "The DFT code and BoltzTraP2 26.3.1", "known_error": "In our tests on 28 metals, its plasma frequencies missed the measured ones by 13% in the median and were mostly too high, most of all in the magnets Fe and FeSn, at 1.7 and 2.6 times the measured."}, "notes": ["BoltzTraP2 interpolated the bands from 3471 irreducible k-points. The sums over the Fermi surface are at 300 K, without spin–orbit coupling. The plasma frequency is Drude's, unscreened. All electrons are taken to have one mean free path λ, which isn't calculated. Correlations that make electrons heavier are left out."], "structure": {"cell": {"a": 7.656, "c": 4.453}, "sites": [["Ca", "4g", 0.1706, 0.6706, 0], ["Sc", "2b", 0, 0, 0.5], ["Ag", "4h", 0.3693, 0.8693, 0.5]], "relaxed_in": "r²SCAN", "starting_structure": "a calculated one from the Alexandria database"}, "values": {"plasma_frequency_eV": 2.56, "rms_fermi_velocity_1e5_m_per_s": 3.31, "resistivity_times_mean_free_path_1e-16_ohm_m2": 27.4, "lowest_plasma_frequency_eV": 2.14, "highest_plasma_frequency_eV": 3.24, "resistivity_times_mean_free_path_along_best_axis_1e-16_ohm_m2": 18.7, "resistivity_times_mean_free_path_along_worst_axis_1e-16_ohm_m2": 35.9}, "ground_state": {"method": "r²SCAN", "program": "dft", "energy_above_hull_meV_per_atom": 86, "magnetic_order": "none"}, "notes_on_the_results": {"notes": ["The plasma frequency is 2.14 eV in the ab plane and 3.24 along c, with a root mean square of 2.56. On their own k-mesh, these sums have 0.60 states per eV and atom at the Fermi level.", "The resistivity times λ is 35.9 × 10⁻¹⁶ Ω m² in the ab plane and 18.7 along c, with a harmonic mean of 27.4."]}, "run_times": {"this_property": ["r²SCAN single point with band energies (10 atoms, 225 k-points, bands at 40 k-points): 20 s on 4 vCPUs (AMD EPYC).", "r²SCAN single point with band energies, 12 runs (10 atoms, 225 k-points): from 13 s (bands at 90 k-points) to 38 s (bands at 1,157 k-points) on 16 vCPUs (AMD EPYC), summing to 4.5 min.", "BoltzTraP2, band interpolation and Boltzmann transport, 5 runs (10 atoms, 9 bands): from 2 s (90 irreducible k-points) to 14 s (1,305 irreducible k-points) on 4 vCPUs (AMD EPYC), summing to 27 s.", "BoltzTraP2, band interpolation and Boltzmann transport (10 atoms, 9 bands, 3,471 irreducible k-points): 63 s on 32 vCPUs (AMD EPYC).", "Together these used 1.8 vCPU-hours."]}}